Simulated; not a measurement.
{"formula": "Ca5Sb3F", "space_group": "I4/mcm", "property": "relaxed structure and formation energy", "method": {"name": "r²SCAN+rVV10", "program": "dft", "known_error": "On compounds with a large volume per atom in our tests, it missed measured formation enthalpies by 0.06 eV per atom and volumes by 1.7% on average. Its competing phases and elements may have used one too. Put on one zero, their energies agreed within 0.13 meV per atom in nine of ten, but about one magnetic run in fifty ended in another state."}, "notes": ["A learned potential took the relaxation's first steps, and DFT finished it. No distortion of lower symmetry was looked for, except any that an order of spins or orbitals brings, so the crystal may be unstable against one.", "The values with spin–orbit coupling rest on a further run, with no atom moved. All the others leave it out.", "The hull is built from a list of measured and predicted phases of these elements, in the same method. Most of those were relaxed by a learned potential and then loosely by DFT, which in a few left the potential's cell as it was.", "A label such as Ca1 counts that element's sites, in the structure's order.", "The formation energy is relative to fcc Ca, rhombohedral Sb and F₂ molecules.", "Our list of phases has no other structure of this formula, so none was compared.", "Without spin–orbit coupling, a narrow gap in r²SCAN+rVV10 of a compound of Sb, Te, Hg or Tl can be too wide as well as too narrow.", "With spin–orbit coupling a gap in r²SCAN+rVV10 is usually too narrow, so it needn't be nearer the real one than the gap without."], "values": {"formation_energy_eV_per_atom": -1.756, "energy_above_hull_meV_per_atom": 0, "cohesive_energy_eV_per_atom": 4.02, "band_gap_eV": 0.78, "gap_is_direct": false, "least_direct_gap_eV": 1.0, "density_g_per_cm3": 3.94, "volume_Å3_per_atom": 27.37, "magnetic_order": "none", "formation_energy_with_spin_orbit_eV_per_atom": -1.755, "band_gap_with_spin_orbit_eV": 0.61, "least_direct_gap_with_spin_orbit_eV": 0.83, "dimensions_of_bonding": 3, "is_polar": false, "nearest_neighbours_Å": {"Ca–F": 2.32, "Ca–Sb": 3.05}, "neighbours": {"Ca1": "6 Sb (4 at 3.19 and 2 at 3.46 Å) and 8 Ca at 3.77 Å", "Ca2": "1 F at 2.32 Å, 5 Sb (1 at 3.05, 2 at 3.23 and 2 at 3.56 Å) and 7 Ca at 3.53 to 3.91 Å", "Sb1": "10 Ca (2 at 3.46 and 8 at 3.56 Å)", "Sb2": "8 Ca (2 at 3.05, 2 at 3.19 and 4 at 3.23 Å)", "F": "4 Ca at 2.32 Å [FCa₄ tetrahedron, angles 99 to 115°]"}, "shortest_distances_of_other_pairs_Å": {"Sb–Sb": 3.73}, "lowest_mixture_of_other_formulas": [{"formula": "Ca16Sb11", "space_group": "P-42_1m", "share_of_atoms": 0.643, "formation_energy_eV_per_atom": -1.224, "structure_is_from": "Alexandria"}, {"formula": "Ca5Sb3", "space_group": "Pnma", "share_of_atoms": 0.191, "formation_energy_eV_per_atom": -1.196, "structure_is_from": "the Materials Project"}, {"formula": "CaF2", "space_group": "Fm-3m", "share_of_atoms": 0.167, "formation_energy_eV_per_atom": -4.289, "structure_is_from": "the Materials Project"}], "energy_above_that_mixture_meV_per_atom": -26}, "structure": {"cell": {"a": 8.442, "c": 13.827}, "sites": [["Ca", "4c", 0, 0, 0], ["Ca", "16l", 0.148, 0.648, 0.1411], ["Sb", "4a", 0, 0, 0.25], ["Sb", "8h", 0.3438, 0.8438, 0], ["F", "4b", 0, 0.5, 0.25]], "relaxed_in": "r²SCAN+rVV10", "before_relaxation": {"source": "a guess, made by putting other elements into another crystal's structure, and relaxing or resizing it with learned potentials", "space_group": "I4/mcm", "cell": {"a": 8.522, "c": 13.807}, "sites": [["Ca", "4c", 0, 0, 0], ["Ca", "16l", 0.1468, 0.6468, 0.1405], ["Sb", "4a", 0, 0, 0.25], ["Sb", "8h", 0.3437, 0.8437, 0], ["F", "4b", 0, 0.5, 0.25]]}}, "notes_on_the_results": {"notes": ["The relaxed crystal is itself among the listed phases, one built by analogy with a form of Ca₅Si₃F.", "No moments survive from a start with parallel spins.", "The band gap is indirect, from Γ to the zone-boundary point k = (0.5, 0.5, 0). The least direct gap lies at a point near k = (0, 0, 0.31). Here k is in the reciprocal axes of the conventional cell."]}, "run_times": {"relaxation_and_ground_state": ["The learned potential PET-MAD, first guess at the structure, which DFT may not use (18 atoms): 12 s on 4 vCPUs (Intel Xeon).", "r²SCAN+rVV10 single point, 3 runs (18 atoms): from 13 s (3×3×3 k-mesh) to 29 s (75 k-points) on 4 vCPUs (AMD EPYC), summing to 56 s.", "r²SCAN+rVV10 relaxation (18 atoms, 75 k-points, 5 steps): 18 s on 16 vCPUs (AMD EPYC).", "r²SCAN+rVV10 single point with band energies, 2 runs (18 atoms, 75 k-points): 13 s (bands at 50 k-points) and 13 s (bands at 20 k-points) on 16 vCPUs (AMD EPYC).", "r²SCAN+rVV10+SOC single point with band energies, 2 runs (18 atoms, 3×3×3 k-mesh): 26 s (bands at 10 k-points) and 26 s (with a search for the band edges over many further k-points) on 16 vCPUs (AMD EPYC).", "Together these used 30 vCPU-minutes."]}}